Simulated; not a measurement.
{"formula": "SrCaBiSbO6", "space_group": "P222", "property": "electric field gradients and quadrupole couplings", "method": {"name": "r²SCAN", "program": "dft", "known_error": "In our tests on 74 crystals, 83 quadrupole couplings of various elements lay typically 10% from the measured ones, and within 25% four times in five, though small ones can be far off."}, "notes": ["The gradients are for atoms at rest. Vzz is the tensor's principal value of largest size. A coupling is the size of eQVzz/h, for the isotope's tabulated quadrupole moment Q (Stone, IAEA, INDC(NDS)-0833, 2021, and for Bi arXiv:2503.19488). A site's number counts its element's sites in the structure's order. The gradients are calculated with harder PAW data than usual, which can change the gradients at elements other than Bi by about a tenth.", "Spin–orbit coupling is left out, which can move the gradients at and beside Bi and Sb. In our tests it moved some heavy elements' by next to nothing, and Bi's in Bi₂Se₃ by over half.", "The remaining notes are on the crystal's structure and ground state.", "With spin–orbit coupling a gap in r²SCAN is usually too narrow, so it needn't be nearer the real one than the gap without."], "caution": "The crystal's structure or ground state is in some doubt; see the notes after the results.", "values": {"sites": {"Sr1": {"Vzz_1e21_V_per_m2": -6.35, "asymmetry": 0.43, "isotope": "87Sr", "quadrupole_coupling_size_MHz": 46.9, "highest_NQR_line_MHz": 7.69}, "Sr2": {"Vzz_1e21_V_per_m2": 11.8, "asymmetry": 0.47, "isotope": "87Sr", "quadrupole_coupling_size_MHz": 86.8, "highest_NQR_line_MHz": 14.2}, "Sr3": {"Vzz_1e21_V_per_m2": 15.0, "asymmetry": 0.62, "isotope": "87Sr", "quadrupole_coupling_size_MHz": 111, "highest_NQR_line_MHz": 17.9}, "Sr4": {"Vzz_1e21_V_per_m2": -5.02, "asymmetry": 0.25, "isotope": "87Sr", "quadrupole_coupling_size_MHz": 37.0, "highest_NQR_line_MHz": 6.14}, "Ca1": {"Vzz_1e21_V_per_m2": 10.6, "asymmetry": 0.01, "isotope": "43Ca", "quadrupole_coupling_size_MHz": 10.5, "highest_NQR_line_MHz": 2.24}, "Ca2": {"Vzz_1e21_V_per_m2": 8.0, "asymmetry": 0.2, "isotope": "43Ca", "quadrupole_coupling_size_MHz": 7.89, "highest_NQR_line_MHz": 1.68}, "Ca3": {"Vzz_1e21_V_per_m2": 10.1, "asymmetry": 0.11, "isotope": "43Ca", "quadrupole_coupling_size_MHz": 9.97, "highest_NQR_line_MHz": 2.13}, "Ca4": {"Vzz_1e21_V_per_m2": 5.52, "asymmetry": 0.37, "isotope": "43Ca", "quadrupole_coupling_size_MHz": 5.44, "highest_NQR_line_MHz": 1.15}, "Bi": {"Vzz_1e21_V_per_m2": 3.77, "asymmetry": 0.73, "Vzz_axis": "at 88° to its shortest bond (to O)", "isotope": "209Bi", "quadrupole_coupling_size_MHz": 38.4, "highest_NQR_line_MHz": 6.12}, "Sb": {"Vzz_1e21_V_per_m2": 0.93, "asymmetry": 0.63, "isotope": "121Sb", "quadrupole_coupling_size_MHz": 12.2, "highest_NQR_line_MHz": 3.42}, "O1": {"Vzz_1e21_V_per_m2": 8.9, "asymmetry": 0.16, "isotope": "17O", "quadrupole_coupling_size_MHz": 5.51, "highest_NQR_line_MHz": 1.65}, "O2": {"Vzz_1e21_V_per_m2": 8.71, "asymmetry": 0.05, "isotope": "17O", "quadrupole_coupling_size_MHz": 5.39, "highest_NQR_line_MHz": 1.62}, "O3": {"Vzz_1e21_V_per_m2": 8.7, "asymmetry": 0.05, "isotope": "17O", "quadrupole_coupling_size_MHz": 5.38, "highest_NQR_line_MHz": 1.61}, "O4": {"Vzz_1e21_V_per_m2": 8.84, "asymmetry": 0.12, "isotope": "17O", "quadrupole_coupling_size_MHz": 5.47, "highest_NQR_line_MHz": 1.64}, "O5": {"Vzz_1e21_V_per_m2": 8.5, "asymmetry": 0.18, "isotope": "17O", "quadrupole_coupling_size_MHz": 5.26, "highest_NQR_line_MHz": 1.57}, "O6": {"Vzz_1e21_V_per_m2": 8.38, "asymmetry": 0.09, "isotope": "17O", "quadrupole_coupling_size_MHz": 5.19, "highest_NQR_line_MHz": 1.55}}}, "structure": {"cell": {"a": 8.337, "b": 8.335, "c": 8.292}, "sites": [["Sr", "1a", 0, 0, 0], ["Sr", "1b", 0.5, 0, 0], ["Sr", "1d", 0, 0, 0.5], ["Sr", "1h", 0.5, 0.5, 0.5], ["Ca", "1c", 0, 0.5, 0], ["Ca", "1e", 0.5, 0.5, 0], ["Ca", "1f", 0.5, 0, 0.5], ["Ca", "1g", 0, 0.5, 0.5], ["Bi", "4u", 0.2501, 0.2544, 0.7489], ["Sb", "4u", 0.2487, 0.2557, 0.2508], ["O", "4u", 0.0174, 0.2273, 0.3042], ["O", "4u", 0.2224, 0.4846, 0.3172], ["O", "4u", 0.3098, 0.2023, 0.4783], ["O", "4u", 0.1927, 0.3051, 0.022], ["O", "4u", 0.2662, 0.0251, 0.1939], ["O", "4u", 0.4777, 0.2971, 0.1966]], "relaxed_in": "r²SCAN", "starting_structure": "a calculated one from the Materials Project"}, "ground_state": {"method": "r²SCAN", "program": "dft", "energy_above_hull_meV_per_atom": 69, "magnetic_order": "none"}, "notes_on_the_results": {"notes": ["By Löwdin's projections, Bi's p orbital along the axis of Vzz holds 0.52 electrons, and the two across it 0.53 each on average. These counts move charge from anions to cations, so they compare only between sites with like neighbours, and to about 0.03 electron. In our tests an imbalance of under 0.2 electron followed the gradient poorly.", "The remaining notes are on the crystal's structure and ground state.", "The crystal's relaxation moved far from the starting structure.", "Learned potentials relaxed some other structures of this formula and put them higher, and DFT didn't calculate them, so one may still be lower.", "The ground state's band edges weren't searched for again with spin–orbit coupling, so its gap with that may be too wide.", "Without spin–orbit coupling, a wide gap in r²SCAN of an oxide of Bi is typically within about 10% of the measured edge of absorption."]}, "run_times": {"this_property": ["r²SCAN single point with electric field gradients (40 atoms, 96 k-points, 800 eV cutoff): 2.3 min on 16 vCPUs (Intel Xeon).", "r²SCAN single point (40 atoms, 96 k-points): 28 s on 16 vCPUs (AMD EPYC).", "Together these used 44 vCPU-minutes."]}}